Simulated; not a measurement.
{"formula": "Ra3Ti3O8", "space_group": "P-1", "property": "a calculation that gave no result", "of": {"calculation": "an absorption spectrum", "settings": {"gap": "HSE06", "wavelength": 589, "thickness": 500}}, "method": {"name": "an absorption spectrum, for the crystal as relaxed in r²SCAN+U (U = 1.4 eV on Ti)", "program": "dft"}, "notes": ["The remaining notes are on the crystal's structure and ground state.", "Nearly all the compounds of Ra from which the hull is built are copies of like elements' compounds, so a missing competing phase is likelier than usual.", "r²SCAN+U can choose the wrong magnetic order, or give one to a crystal that really has none.", "A U can give moments to a compound with one d electron that really has none, as it does the metal SrVO₃, and VO₂, whose ions really pair.", "With a U, an order of the d orbitals can distort a crystal far more than it really does."], "caution": "The crystal's structure or ground state is in some doubt; see the notes after the results.", "structure": {"cell": {"a": 5.703, "b": 5.847, "c": 7.112, "alpha": 87.03, "beta": 89.11, "gamma": 61.46}, "sites": [["Ra", "1a", 0, 0, 0], ["Ra", "2i", 0.3375, 0.3263, 0.6712], ["Ti", "1b", 0, 0, 0.5], ["Ti", "2i", 0.3175, 0.3681, 0.1868], ["O", "1c", 0, 0.5, 0], ["O", "1e", 0.5, 0.5, 0], ["O", "2i", 0.1639, 0.1665, 0.3291], ["O", "2i", 0.1679, 0.6598, 0.3315], ["O", "2i", 0.3541, 0.8277, 0.6787]], "relaxed_in": "r²SCAN+U (U = 1.4 eV on Ti)", "starting_structure": "a guess, made by putting other elements into another crystal's structure, with its cell estimated from like compounds, by learned potentials and a fit to DFT's volumes"}, "ground_state": {"method": "r²SCAN+U", "program": "dft", "energy_above_hull_meV_per_atom": 35, "magnetic_order": "antiferromagnetic"}, "notes_on_the_results": {"notes": ["It was stopped before it finished.", "The remaining notes are on the crystal's structure and ground state.", "The crystal's relaxation began in space group C2/m with 14 atoms in the primitive cell, and didn't keep that symmetry.", "The lowest calculated mixture of competing phases rests on the fitted energy of Ti, with which that metal's compounds are usually off by 0.1 eV for each of its atoms, and seldom by over 0.3. Alloys and other metal-rich compounds of Ti are left out in r²SCAN+U, and one of them might lower the mixture.", "Against the structure on which the magnetic orders were first compared, the lowest one's relaxation strains the crystal by up to 1.2% and shifts atoms by up to 0.07 Å."]}, "run_times": {"this_calculation": ["HSE06 single point with band energies, 3 runs (28 atoms, 12 k-points, spin-polarised): from 75 s (bands at 8 k-points) to 83 s (bands at 3 k-points) on 32 vCPUs (Intel Xeon), summing to 4.0 min.", "PBEsol+U single point, 2 runs (28 atoms, 8 k-points, spin-polarised): 32 to 44 s each on 4 vCPUs (AMD EPYC).", "PBEsol+U search for the lowest filling of the orbitals (28 atoms, 8 k-points, spin-polarised, light settings): 2.0 min on 4 vCPUs (AMD EPYC).", "r²SCAN+U single point with independent-particle optics, unfinished (28 atoms, 240 k-points, 148 empty bands, spin-polarised): 5.0 h on 16 vCPUs (Intel Xeon).", "Together these used 82 vCPU-hours."]}}